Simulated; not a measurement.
{"formula": "Hf2NbPt", "space_group": "P4/mmm", "property": "relaxed structure and formation energy", "method": {"name": "r²SCAN", "program": "dft", "known_error": "On alloys and other crystals with few anions or none in our tests, it missed measured formation enthalpies by 0.05 eV per atom and volumes by 1.5% on average. Its competing phases and elements may have used any of our builds. Put on one zero, their energies agreed within 0.13 meV per atom in nine of ten, but about one magnetic run in fifty ended in another state."}, "notes": ["A learned potential took the relaxation's first steps, and DFT finished it. No distortion of lower symmetry was looked for, except any that an order of spins or orbitals brings, so the crystal may be unstable against one.", "The values with spin–orbit coupling rest on a further run, with no atom moved. All the others leave it out.", "The hull is built from a list of measured and predicted phases of these elements, in the same method. Most of those were relaxed by a learned potential and then loosely by DFT, which in a few left the potential's cell as it was.", "In our tests the cohesive energies of 22 transition metals missed by 0.4 eV per atom on average, and a compound carries its elements' errors in proportion.", "The states at the Fermi level are averaged over about 0.1 eV.", "The formation energy is relative to hcp Hf, bcc Nb and fcc Pt.", "Our list of phases has no other structure of this formula, so none was compared."], "structure": {"cell": {"a": 3.351, "c": 6.694}, "sites": [["Hf", "2g", 0, 0, 0.2555], ["Nb", "1c", 0.5, 0.5, 0], ["Pt", "1d", 0.5, 0.5, 0.5]], "relaxed_in": "r²SCAN", "before_relaxation": {"source": "a calculated one from the Alexandria database", "space_group": "P4/mmm", "cell": {"a": 3.364, "c": 6.702}, "sites": [["Hf", "2g", 0, 0, 0.2535], ["Nb", "1c", 0.5, 0.5, 0], ["Pt", "1d", 0.5, 0.5, 0.5]]}}, "values": {"formation_energy_eV_per_atom": -0.582, "energy_above_hull_meV_per_atom": 52, "cohesive_energy_eV_per_atom": 6.79, "band_gap_eV": 0.0, "states_at_fermi_level_per_eV_per_atom": 0.78, "unenhanced_sommerfeld_coefficient_mJ_per_K2_per_mol_of_atoms": 1.83, "density_g_per_cm3": 14.24, "volume_Å3_per_atom": 18.8, "magnetic_order": "none", "formation_energy_with_spin_orbit_eV_per_atom": -0.579, "band_gap_with_spin_orbit_eV": 0.0, "states_at_fermi_level_with_spin_orbit_per_eV_per_atom": 0.8, "dimensions_of_bonding": 3, "is_polar": false, "nearest_neighbours_Å": {"Hf–Pt": 2.88, "Hf–Nb": 2.92}, "neighbours": {"Hf": "4 Pt at 2.88 Å, 4 Nb at 2.92 Å and 6 Hf (1 at 3.27, 4 at 3.35 and 1 at 3.42 Å)", "Nb": "8 Hf at 2.92 Å, 2 Pt at 3.35 Å and 4 Nb at 3.35 Å", "Pt": "8 Hf at 2.88 Å, 2 Nb at 3.35 Å and 4 Pt at 3.35 Å"}, "lowest_mixture_of_other_formulas": [{"formula": "Hf2Pt", "space_group": "Fd-3m", "share_of_atoms": 0.75, "formation_energy_eV_per_atom": -0.846, "structure_is_by_analogy": true}, {"formula": "Nb", "share_of_atoms": 0.25}], "energy_above_that_mixture_meV_per_atom": 52}, "notes_on_the_results": {"notes": ["No lower state came from starting with parallel or opposed spins."]}, "run_times": {"relaxation_and_ground_state": ["The learned potential PET-MAD, first guess at the structure, which DFT may not use (4 atoms): 14 s on 4 vCPUs (AMD EPYC).", "r²SCAN single point, 17 runs: from 7 s (4 atoms, 432 k-points, light settings) to 25 s (8 atoms, 256 k-points, spin-polarised, light settings) on 4 vCPUs (AMD EPYC), summing to 3.3 min.", "r²SCAN relaxation (4 atoms, 486 k-points, 5 steps): 13 s on 4 vCPUs (AMD EPYC).", "r²SCAN relaxation (4 atoms, 2,744 k-points, 4 steps): 13 s on 16 vCPUs (AMD EPYC).", "r²SCAN single point with band energies (4 atoms, 576 k-points, bands at 270 k-points): 18 s on 4 vCPUs (AMD EPYC).", "r²SCAN single point with density of states (4 atoms, 1,728 k-points): 16 s on 4 vCPUs (AMD EPYC).", "r²SCAN+SOC single point with density of states (4 atoms, 1,728 k-points): 17 s on 16 vCPUs (AMD EPYC).", "Together these used 25 vCPU-minutes."]}}